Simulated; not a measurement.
{"formula": "YHf4Ir5", "space_group": "P4/mmm", "property": "plasma frequency and Fermi velocity", "method": {"name": "r²SCAN", "program": "The DFT code and BoltzTraP2 26.3.1", "known_error": "In our tests on 28 metals, its plasma frequencies missed the measured ones by 13% in the median and were mostly too high, most of all in the magnets Fe and FeSn, at 1.7 and 2.6 times the measured."}, "notes": ["BoltzTraP2 interpolated the bands from 759 irreducible k-points. The sums over the Fermi surface are at 300 K, without spin–orbit coupling. The plasma frequency is Drude's, unscreened. All electrons are taken to have one mean free path λ, which isn't calculated. Correlations that make electrons heavier are left out."], "values": {"plasma_frequency_eV": 4.48, "rms_fermi_velocity_1e5_m_per_s": 4.64, "resistivity_times_mean_free_path_1e-16_ohm_m2": 12.7, "lowest_plasma_frequency_eV": 1.35, "highest_plasma_frequency_eV": 5.4, "resistivity_times_mean_free_path_along_best_axis_1e-16_ohm_m2": 8.9, "resistivity_times_mean_free_path_along_worst_axis_1e-16_ohm_m2": 90.9}, "structure": {"cell": {"a": 3.269, "c": 16.931}, "sites": [["Y", "1a", 0, 0, 0], ["Hf", "2g", 0, 0, 0.2102], ["Hf", "2g", 0, 0, 0.4046], ["Ir", "1d", 0.5, 0.5, 0.5], ["Ir", "2h", 0.5, 0.5, 0.1243], ["Ir", "2h", 0.5, 0.5, 0.3123]], "relaxed_in": "r²SCAN", "starting_structure": "a calculated one from the Alexandria database"}, "ground_state": {"method": "r²SCAN", "program": "dft", "energy_above_hull_meV_per_atom": 51, "magnetic_order": "none"}, "notes_on_the_results": {"notes": ["The plasma frequency is 5.40 eV in the ab plane and 1.35 along c, with a root mean square of 4.48. On their own k-mesh, these sums have 0.65 states per eV and atom at the Fermi level.", "The resistivity times λ is 8.90 × 10⁻¹⁶ Ω m² in the ab plane and 90.9 along c, with a harmonic mean of 12.7."]}, "run_times": {"this_property": ["r²SCAN single point with band energies (10 atoms, 288 k-points, bands at 56 k-points): 17 s on 4 vCPUs (AMD EPYC).", "r²SCAN single point with band energies, 6 runs (10 atoms, 288 k-points): from 11 s (bands at 128 k-points) to 24 s (bands at 759 k-points) on 16 vCPUs (AMD EPYC), summing to 1.9 min.", "BoltzTraP2, band interpolation and Boltzmann transport, 4 runs (10 atoms): from 7 s (11 bands, 56 irreducible k-points) to 11 s (11 bands, 759 irreducible k-points) on 4 vCPUs (AMD EPYC), summing to 35 s.", "Together these used 34 vCPU-minutes."]}}